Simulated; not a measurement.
{"formula": "TlCdAlF6", "space_group": "Imma", "property": "orbital make-up of the electronic states", "method": {"name": "r²SCAN, with Löwdin's projections of the states", "program": "our DFT code", "known_error": "In our tests on 61 crystals, our DFT code and VASP agreed within 0.05 eV on a centre and 1 point on a share nine times in ten, but another choice of orbitals often changes a share by 10 to 60% of itself, and typically moves a centre by 0.1 eV, or by 0.3 for an early metal's d and 0.7 for a metal's p."}, "notes": ["Our DFT code projects the states on free atoms' orbitals, made orthogonal by Löwdin's method, and our own script averages over energy, so counts and shares are approximate.", "A shell's centre is the mean energy of the middle 80% of its filled states, over all its element's atoms, and its marks are the means around their 10% and 90% points. Its count includes its share of the bonds, so a formally empty shell has one too.", "What a shell has below the lowest energy that is counted, as in the 2s bands of N, O and F, is left out, so its count can be short.", "In our tests against measurement (in arXiv:1505.05245 and arXiv:2007.11150), r²SCAN put the d states of Zn and Cd 1.6 to 3.2 eV too high.", "Energies are from the valence-band top, and states are counted down to −12 eV, or −17 for Tl 6s and Cd 4d. A shell may have gaps between its marks, so its centre is a mean and needn't be a level. Weight in a distant band can pull a mark far out, and the centre too.", "The shares of the highest filled and the lowest empty state are means over any states that are degenerate with them. Those within 0.3 eV can differ, since a flatter band nearby can outweigh that state.", "These states are calculated without spin–orbit coupling, which would split Tl 6p.", "The remaining notes are on the crystal's structure and ground state.", "Without spin–orbit coupling, the gap in r²SCAN of a halide of Tl or Pb is typically about 10% too narrow.", "With spin–orbit coupling a gap in r²SCAN is usually too narrow, so it needn't be nearer the real one than the gap without."], "caution": "Some of these results are doubtful; see the notes after them.", "values": {"filled_shells": {"Tl 6s": {"electrons_per_atom": 1.9, "centre_eV": -1.26, "lower_mark_eV": -3.5, "upper_mark_eV": -0.1}, "Tl 6p": {"electrons_per_atom": 0.3, "centre_eV": -2.42, "lower_mark_eV": -4.1, "upper_mark_eV": -1.2}, "Cd 4d": {"electrons_per_atom": 10.0, "centre_eV": -5.15, "lower_mark_eV": -5.7, "upper_mark_eV": -2.7}, "Al 3p": {"electrons_per_atom": 0.5, "centre_eV": -4.05, "lower_mark_eV": -6.0, "upper_mark_eV": -2.2}, "F 2p": {"electrons_per_atom": 5.7, "centre_eV": -2.45, "lower_mark_eV": -4.9, "upper_mark_eV": -1.0}}, "shares_within_0.3_eV_of_the_valence_band_top_percent": {"Tl 6s": 49, "F 2p": 46, "Cd 4d": 3, "the rest": 1}, "shares_within_0.3_eV_of_the_conduction_band_bottom_percent": {"Tl 6p": 43, "F 2p": 10, "Al 3p": 3, "Tl 6s": 1, "the rest": 43}, "shares_of_the_highest_filled_state_percent": {"F 2p": 49, "Tl 6s": 47, "Cd 4d": 3, "the rest": 1}, "shares_of_the_lowest_empty_state_percent": {"Tl 6p": 45, "F 2p": 9, "Al 3p": 3, "Tl 6s": 1, "the rest": 42}}, "structure": {"cell": {"a": 7.173, "b": 7.473, "c": 9.928}, "sites": [["Tl", "4e", 0, 0.25, 0.6031], ["Cd", "4a", 0, 0, 0], ["Al", "4c", 0.25, 0.25, 0.25], ["F", "4e", 0, 0.25, 0.2347], ["F", "4e", 0, 0.25, 0.8883], ["F", "16j", 0.2412, 0.0806, 0.3781]], "relaxed_in": "r²SCAN", "starting_structure": "a calculated one from the Alexandria database"}, "ground_state": {"method": "r²SCAN", "program": "our DFT code", "energy_above_hull_meV_per_atom": 12, "magnetic_order": "none"}, "notes_on_the_results": {"notes": ["The rest of the states lies in shells that aren't named, such as most elements' outer s, or in no orbital, as between the atoms. At the conduction-band bottom it is so large that the named shells are a poor description. Most metals' empty p shells aren't projected on, so their neighbours' counts and shares take in part of that weight."]}, "run_times": {"this_property": ["Our DFT code, r²SCAN single point with density of states (18 atoms, 5×5×5 k-mesh, 10×10×10 k-mesh for the density of states): 27 s on 16 vCPUs (AMD EPYC)."]}}